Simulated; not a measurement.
{"formula": "TiRhPdPt", "space_group": "Pmmm", "property": "relaxed structure and formation energy", "method": {"name": "r²SCAN", "program": "dft", "known_error": "On alloys and other crystals with few anions or none in our tests, it missed measured formation enthalpies by 0.05 eV per atom and volumes by 1.5% on average. Its competing phases and elements may have used any of our builds. Put on one zero, their energies agreed within 0.13 meV per atom in nine of ten, but about one magnetic run in fifty ended in another state."}, "notes": ["A learned potential took the relaxation's first steps, and DFT finished it. No distortion of lower symmetry was looked for, except any that an order of spins or orbitals brings, so the crystal may be unstable against one.", "The values with spin–orbit coupling rest on a further run, with no atom moved. All the others leave it out.", "The hull is built from a list of measured and predicted phases of these elements, in the same method. Most of those were relaxed by a learned potential and then loosely by DFT, which in a few left the potential's cell as it was.", "In our tests the cohesive energies of 22 transition metals missed by 0.4 eV per atom on average, and a compound carries its elements' errors in proportion.", "The states at the Fermi level are averaged over about 0.1 eV.", "The formation energy is relative to ω-Ti (lower in r²SCAN than its usual form), fcc Rh, fcc Pd (ferromagnetic in r²SCAN, unlike the real metal; the moments lower that metal by about 10 meV per Pd atom) and fcc Pt.", "Our list of phases has no other structure of this formula, so none was compared."], "structure": {"cell": {"a": 3.822, "b": 3.867, "c": 3.934}, "sites": [["Ti", "1a", 0, 0, 0], ["Rh", "1f", 0.5, 0.5, 0], ["Pd", "1g", 0, 0.5, 0.5], ["Pt", "1d", 0.5, 0, 0.5]], "relaxed_in": "r²SCAN", "before_relaxation": {"source": "a calculated one from the Alexandria database", "space_group": "Pmmm", "cell": {"a": 3.852, "b": 3.894, "c": 3.969}, "sites": [["Ti", "1a", 0, 0, 0], ["Rh", "1f", 0.5, 0.5, 0], ["Pd", "1g", 0, 0.5, 0.5], ["Pt", "1d", 0.5, 0, 0.5]]}}, "values": {"formation_energy_eV_per_atom": -0.765, "energy_above_hull_meV_per_atom": 31, "cohesive_energy_eV_per_atom": 5.74, "band_gap_eV": 0.0, "states_at_fermi_level_per_eV_per_atom": 0.8, "unenhanced_sommerfeld_coefficient_mJ_per_K2_per_mol_of_atoms": 1.88, "density_g_per_cm3": 12.92, "volume_Å3_per_atom": 14.54, "magnetic_order": "none", "formation_energy_with_spin_orbit_eV_per_atom": -0.76, "band_gap_with_spin_orbit_eV": 0.0, "states_at_fermi_level_with_spin_orbit_per_eV_per_atom": 0.8, "dimensions_of_bonding": 3, "is_polar": false, "nearest_neighbours_Å": {"Pd–Pt": 2.72, "Ti–Rh": 2.72}, "neighbours": {"Ti": "4 Rh at 2.72 Å, 4 Pt at 2.74 Å and 4 Pd at 2.76 Å [cuboctahedron]", "Rh": "4 Ti at 2.72 Å, 4 Pd at 2.74 Å and 4 Pt at 2.76 Å [cuboctahedron]", "Pd": "4 Pt at 2.72 Å, 4 Rh at 2.74 Å and 4 Ti at 2.76 Å [cuboctahedron]", "Pt": "4 Pd at 2.72 Å, 4 Ti at 2.74 Å and 4 Rh at 2.76 Å [cuboctahedron]"}, "shortest_distances_of_other_pairs_Å": {"Ti–Ti": 3.82, "Rh–Rh": 3.82, "Pd–Pd": 3.82, "Pt–Pt": 3.82}, "lowest_mixture_of_other_formulas": [{"formula": "Ti4Pd9Pt3", "space_group": "Pm", "share_of_atoms": 0.444, "formation_energy_eV_per_atom": -0.748, "structure_is_from": "our own calculations"}, {"formula": "TiRh2Pt", "space_group": "P4/mmm", "share_of_atoms": 0.333, "formation_energy_eV_per_atom": -0.817, "structure_is_from": "Alexandria"}, {"formula": "Ti2Rh3Pt3", "space_group": "Pmmm", "share_of_atoms": 0.222, "formation_energy_eV_per_atom": -0.861, "structure_is_from": "Alexandria"}], "energy_above_that_mixture_meV_per_atom": 31}, "notes_on_the_results": {"notes": ["No lower state came from starting with parallel or opposed spins."]}, "run_times": {"relaxation_and_ground_state": ["The learned potential PET-MAD, first guess at the structure, which DFT may not use (4 atoms): 8 s on 4 vCPUs (AMD EPYC).", "r²SCAN single point, 13 runs: from 7 s (4 atoms, 640 k-points, light settings) to 21 s (8 atoms, 294 k-points, spin-polarised, light settings) on 4 vCPUs (AMD EPYC), summing to 2.8 min.", "r²SCAN relaxation (4 atoms, 640 k-points, 5 steps): 21 s on 4 vCPUs (AMD EPYC).", "r²SCAN relaxation (4 atoms, 3,456 k-points, 5 steps): 15 s on 16 vCPUs (AMD EPYC).", "r²SCAN single point with band energies (4 atoms, 686 k-points, bands at 559 k-points): 17 s on 4 vCPUs (AMD EPYC).", "r²SCAN single point with density of states (4 atoms, 2,662 k-points): 24 s on 4 vCPUs (AMD EPYC).", "r²SCAN+SOC single point with density of states (4 atoms, 2,662 k-points): 28 s on 16 vCPUs (AMD EPYC).", "Together these used 27 vCPU-minutes."]}}